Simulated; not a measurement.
{"property": "capture of carriers at a defect's level", "host": "wurtzite GaN", "formula": "GaN", "space_group": "P6_3mc", "defect": "As on a site of N next to Cd on a site of Ga", "symbol": "As_N–Cd_Ga", "level": "(0/-1)", "series": ["Capture at the levels of As_N–Cd_Ga in wurtzite GaN", "Capture at the (0/-1) level of As_N in wurtzite GaN, alone and with a neighbouring defect", "Capture at the (0/-1) level of Cd_Ga in wurtzite GaN, alone and with a neighbouring defect"], "method": "Every value is calculated by DFT, and not measured, in our plane-wave PAW DFT code. Each is under its method's name: the screened hybrid HSE06; DD-r²SCAN, which is r²SCAN with a share of 1/ε∞ = 0.184 of unscreened exact exchange; the middle-range hybrid HISS; or plain r²SCAN, whose gap is too narrow. The cell has 156 sites, on r²SCAN's lattice, with one mean-value k-point and smooth cutoffs centred on 480 eV (HSE06 and HISS) and 510 eV (DD-r²SCAN and r²SCAN). Each charge's start came from a search of many sites, shapes and spins in r²SCAN and HSE06, on an earlier build. HSE06 relaxed those starts. To find two states that a downhill path joins, one charge's structure is then given the other charge and relaxed. Each method relaxed both states at those spins, and followed each along the line through the minima, with closed shells kept unpolarised. Lower electronic states were searched for at both minima's structures, and not at the other points. The points take a looser SCF tolerance than the default, which moved a test's energy by under 0.2 meV. Where the carrier leaves its orbital on the defect, the difference of the two curves is extended as a straight line. Levels have Kumagai and Oba's correction (Phys. Rev. B 89, 195205), and count from that method's own band edges. The ions beyond the cell are added, as a second vibration that a point charge displaces, to the relaxation energies, Huang–Rhys factors, light, barriers and cross-sections. Cross-sections follow Alkauskas, Yan and Van de Walle (Phys. Rev. B 90, 075202), on each method's anharmonic curves. All take HSE06's electron–phonon coupling with the bands within 26 meV of the edge, uncorrected for the cell's charge, and a point charge's Sommerfeld factor at HSE06's harmonic mean mass. That analysis is by our own code. There is no spin–orbit coupling, dispersion term, vibrational entropy or narrowing of the gap by vibrations.", "lab_check": {"result": "This kind missed most of the marks that were set before it was compared with measurements. Only its levels passed. The figures are HSE06's, mostly for Si, Ge and GaN, and no gate oxide or silicon nitride was checked.", "levels": "Passed in HSE06 and DD-r²SCAN, and missed in the other two. 55 of 57 were found, and missed by 0.13 eV on average (10% of the gap), and by up to 0.67. DD-r²SCAN's missed by 0.13, HISS's by 0.18 and r²SCAN's by 0.28. Differences within a host missed by 0.14 eV, which is 90% of their mean size, though those over 0.2 eV had the right sign in 93% of pairs. The only three in oxides (Ga₂O₃ and ZnO) were all about 0.4 eV too shallow (34 to 71% of their depth). HSE06's gaps of GaN and AlN are 8% too narrow, and the other hybrids' 5 to 16% too wide. Oxides' gaps may be further off.", "relaxation_energies": "Missed. 20 were too large by 0.17 eV on average (53% of the measured mean), as an offset and not a factor, and the other hybrids' were larger still. In GaN about 0.07 eV of that comes from how the measured ones are defined. Changes within a host were good to 28%, and those over 0.1 eV had the right sign in 96% of pairs. Ten phonon energies were 37% too low, largely as they leave out the ions beyond the cell.", "light": "Missed. All 16 energies were too low, by 0.45 eV on average (17%; DD-r²SCAN's missed by 12% and HISS's by 11%) and by up to 1.3 in ZnO, though changes over 0.2 eV within a host all had the right sign. Ten widths in GaN were within 11% on average, but their order was unreliable.", "cross_sections": "Missed badly. 30 of 44 got a value. The 16 that release under three times their relaxation energy were off by a median factor of 10, and by up to 10⁵. The other 14 were off by a median factor of about 6,000, and by up to 10¹⁰ or more, nearly all too low, as were all 7 at attractive centres.", "barriers": "Missed. The cross-sections' own had a value for only 11, which missed by 0.02 eV on average, or as much as their size. Of the 16 classical barriers on the curves, 8 were under 0.1 eV, and the rest were 0.12 to 2.3 eV. So a high barrier or a small cross-section here doesn't show that the real capture is slow."}, "known_error": "A random sample, of 69 levels of 25 defects, was repeated in HSE06 in a cell about twice as large, at one k-point. In gaps over 2 eV the levels moved by 0.3% of the gap on average, the relaxation energies by 1.5% of their mean and the barriers by 5% of theirs. In narrower gaps those were 1.3%, 7% and 27%, the last mostly in a few cases. Cross-sections typically moved under twofold, but at worst by over 10⁵ (in Ge). By the later, fuller set of those repeats, about one in nine distances between the minima, and one in seven Huang–Rhys factors, moved by 10% or more. Searching 26 crossings in all coordinates changed their barriers by about 20% of their mean, and lowered 5 by over 0.1 eV. In a small cell, VASP's HSE06 repeated 172 sums of the two relaxation energies to 0.3% of their mean in the wider gaps, and to 0.5% in the narrower. In one more it ended in another electronic state, and was 55% higher. A barrier that rests on an extended curve is rough. Searching 61 defects again, with three times the random moves, found a lower state at 7 of their 183 stable charges (4%).", "definitions": "Q is the mass-weighted distance along the straight line from the higher charge's minimum (x = 0) to the lower's (x = 1). A charge's relaxation energy is its energy at the other's structure above its own minimum. Its phonon energy is from the cell's curvature along Q about that minimum, and its Huang–Rhys factor counts the phonons in its relaxation. A barrier on the curves is the least classical energy at which the two states meet, with the carrier at its band's edge. Tunnelling or a crossing off the line can make a real activation energy far lower, and a repulsive centre's field adds to it. Marcus's is (released − λ)²/4λ, for the mean relaxation energy λ, where the two are within twofold. A capture is inverted if it releases more than the final charge's relaxation energy. Light's energies are vertical ones, between the level and that band's edge. They're given where they lie in the gap and both charges keep the carrier on the defect, and don't show that it glows. A width is at half height, for a Gaussian. It takes one vibration along the line for all those in the cell, and so is narrower than they would give wherever soft and stiff ones both take part. A cross-section is for direct capture by many phonons alone, into one final structure, and is the coefficient over √(3kT/m), with the density-of-states mass. It leaves out capture through excited or hydrogen-like states, other vibrations, Auger capture and light, so a real one can be far larger. The carrier is taken to be in its band, though many oxides trap holes by themselves. A host's atom between the sites, with an empty site beside it, has sometimes just swung aside by about 1 Å, with its bonds whole. A small v is a vacancy.", "notes_with_values_in_HSE06_unless_they_name_another_method": ["Some of these results are doubtful; see the notes after them."], "band_gap_eV": {"HSE06": 3.21, "DD-r²SCAN": 3.69, "HISS": 4.06, "r²SCAN": 2.36}, "level_above_valence_band_eV": {"HSE06": 1.52, "DD-r²SCAN": 1.74, "HISS": 1.81, "r²SCAN": 1.09}, "distance_between_the_minima_u½Å": {"HSE06": 1.38, "DD-r²SCAN": 1.37, "HISS": 1.41, "r²SCAN": 1.27}, "longest_move_of_an_atom_Å": {"HSE06": 0.07, "DD-r²SCAN": 0.07, "HISS": 0.07, "r²SCAN": 0.06}, "part_of_each_relaxation_energy_from_ions_beyond_the_cell_eV": 0.14, "states": [{"charge": 0, "net_spin_μB": 1, "structure_in_HSE06": "One As lies on a 4-fold site of N, with 3 Ga at 2.27 to 2.29 Å and 1 Cd at 2.47 Å. One Cd lies 0.47 Å from a 4-fold site of Ga, with 3 N at 2.12 to 2.13 Å and 1 As at 2.47 Å. Those two atoms are 2.47 Å apart.", "relaxation_energy_eV": {"HSE06": 0.4, "DD-r²SCAN": 0.41, "HISS": 0.45, "r²SCAN": 0.35}, "phonon_energy_meV": {"HSE06": 34, "DD-r²SCAN": 34, "HISS": 36, "r²SCAN": 33}, "Huang_Rhys_factor": {"HSE06": 9.2, "DD-r²SCAN": 9.3, "HISS": 10.0, "r²SCAN": 7.9}}, {"charge": -1, "net_spin_μB": 0, "structure_in_HSE06": "One As lies on a 4-fold site of N, with 3 Ga at 2.24 to 2.25 Å and 1 Cd at 2.41 Å. One Cd lies 0.45 Å from a 4-fold site of Ga, with 3 N at 2.16 Å and 1 As at 2.41 Å. Those two atoms are 2.41 Å apart.", "relaxation_energy_eV": {"HSE06": 0.42, "DD-r²SCAN": 0.43, "HISS": 0.47, "r²SCAN": 0.37}, "phonon_energy_meV": {"HSE06": 35, "DD-r²SCAN": 36, "HISS": 37, "r²SCAN": 35}, "Huang_Rhys_factor": {"HSE06": 9.5, "DD-r²SCAN": 9.6, "HISS": 10.0, "r²SCAN": 8.2}}], "electron_capture": {"reaction": "As_N–Cd_Ga(0) + e⁻ → As_N–Cd_Ga(-1)", "centre": "neutral", "energy_released_eV": {"HSE06": 1.69, "DD-r²SCAN": 1.95, "HISS": 2.25, "r²SCAN": 1.27}, "Marcus's_barrier_eV": {"HSE06": 0.99, "DD-r²SCAN": 1.39, "HISS": 1.73, "r²SCAN": 0.56}, "emitted_light_eV": {"HSE06": 1.27, "DD-r²SCAN": 1.52, "HISS": 1.77, "r²SCAN": 0.9}, "its_width_at_0_K_eV": {"HSE06": 0.36, "DD-r²SCAN": 0.36, "HISS": 0.38, "r²SCAN": 0.34}, "absorbed_light_that_frees_the_carrier_eV": {"HSE06": 2.1, "DD-r²SCAN": 2.36, "HISS": 2.7, "r²SCAN": 1.63}, "doubts_on_the_cross_section": "In HSE06 the capture releases over three times its relaxation energy, where one vibration gives far too little, and other routes usually take over.", "direct_multiphonon_cross_section_at_300_K_cm²": {"HSE06": 5.6e-23, "DD-r²SCAN": "under 1e-24", "HISS": "under 1e-24", "r²SCAN": 2.8e-20}, "in_HSE06": {"coupling_eV_per_u½Å": 0.0082, "coupling_taken_at": "As_N–Cd_Ga(-1)", "Sommerfeld_factor_at_300_K": 1.0, "coefficient_at_300_K_cm³_per_s": 1.4e-15, "cross_section_cm²": {"150 K": 1.2e-23, "450 K": 3.6e-22}, "its_activation_energy_near_300_K_eV": 0.1}}, "hole_capture": {"reaction": "As_N–Cd_Ga(-1) + h⁺ → As_N–Cd_Ga(0)", "centre": "attractive", "energy_released_eV": {"HSE06": 1.52, "DD-r²SCAN": 1.74, "HISS": 1.81, "r²SCAN": 1.09}, "barrier_rests_on_an_extended_curve_in": "DD-r²SCAN and r²SCAN", "Marcus's_barrier_eV": {"HSE06": 0.74, "DD-r²SCAN": 1.03, "HISS": 0.99, "r²SCAN": 0.37}, "emitted_light_eV": {"HSE06": 1.12, "DD-r²SCAN": 1.33, "HISS": 1.36, "r²SCAN": 0.74}, "its_width_at_0_K_eV": {"HSE06": 0.34, "DD-r²SCAN": 0.35, "HISS": 0.36, "r²SCAN": 0.33}, "absorbed_light_that_frees_the_carrier_eV": {"HSE06": 1.94, "DD-r²SCAN": 2.17, "HISS": 2.28, "r²SCAN": 1.47}, "doubts_on_the_cross_section": "In HSE06 the capture releases over three times its relaxation energy, where one vibration gives far too little, and other routes usually take over. An attractive centre often captures much faster through its hydrogen-like states.", "direct_multiphonon_cross_section_at_300_K_cm²": {"HSE06": 1.1e-19, "DD-r²SCAN": 1.6e-21, "HISS": 1.6e-21, "r²SCAN": 5.7e-17}, "its_range_among_the_hybrids_in_decades": 1.8, "in_HSE06": {"coupling_eV_per_u½Å": 0.028, "coupling_taken_at": "As_N–Cd_Ga(0)", "Sommerfeld_factor_at_300_K": 12.0, "coefficient_at_300_K_cm³_per_s": 1.1e-12, "cross_section_cm²": {"150 K": 6.2e-20, "450 K": 3.4e-19}, "its_activation_energy_near_300_K_eV": 0.05}}, "agreement_between_methods": {"the_level_lies": {"in the gap's lower half": "HSE06, DD-r²SCAN, HISS and r²SCAN"}, "the_lower_barrier_on_the_curves_is": {"neither, within 0.05 eV or both too high": "HSE06 and r²SCAN", "the electron's": "DD-r²SCAN", "the hole's": "HISS"}, "the_electron's_capture_is": {"inverted": "HSE06, DD-r²SCAN, HISS and r²SCAN"}, "the_hole's_capture_is": {"inverted": "HSE06, DD-r²SCAN, HISS and r²SCAN"}, "range_of_λ_among_the_hybrids_as_percent_of_its_mean": 11}, "atoms_in_HSE06": {"orbital_that_takes_the_carrier": "By Löwdin's projections at x = 0.5 and one k-point, which can make like atoms differ, it has 52% on As1 (mostly p), 6% on N2 (mostly p), 6% on N1 (mostly p), 6% on N3 (mostly p) and 5% on Cd1 (mostly d), and 3% on the half of the atoms that is furthest from the defect.", "bonds_and_near_distances_that_change_most_Å_from_0_to_-1": ["As1–Cd1 2.472 → 2.406", "Ga1–As1 2.275 → 2.238", "Ga2–As1 2.275 → 2.238", "N3–Cd1 2.126 → 2.161", "Ga3–As1 2.285 → 2.250", "N1–Cd1 2.123 → 2.158"], "columns": "atom | place at x = 0, in Å from the defect's middle | move to x = 1, in Å | moments at x = 0 and 1, in μB | Bader charges likewise", "nearest_atoms": ["As1 | -1.01 -0.57 -0.43 | 0.03 0.02 0.03 | 0.42 0.00 | -0.74 -1.02", "Cd1 | 1.01 0.57 0.43 | -0.02 -0.01 0.00 | 0.12 0.00 | 0.90 0.86", "N1 | 2.46 -0.69 -0.48 | 0.05 0.01 0.00 | 0.06 0.00 | -1.62 -1.65", "N2 | 0.63 2.46 -0.47 | 0.03 0.04 0.00 | 0.06 0.00 | -1.62 -1.65", "N3 | 0.62 0.36 2.50 | 0.03 0.01 0.04 | 0.06 0.00 | -1.62 -1.66", "Ga1 | -2.81 0.55 0.40 | 0.01 -0.05 -0.04 | 0.02 0.00 | 1.50 1.47", "Ga2 | -0.93 -2.69 0.40 | -0.04 0.03 -0.04 | 0.02 0.00 | 1.50 1.47", "Ga3 | -0.93 -0.54 -2.71 | -0.03 -0.01 0.06 | 0.02 0.00 | 1.52 1.49"]}, "curves_in_HSE06": {"columns": "x | Q in u½Å | the cell's energy in eV above its own minimum, of As_N–Cd_Ga(0) | of As_N–Cd_Ga(-1). Brackets mark a point that the curve leaves out, as one charge's electrons are changing their state there or before it, and a dash one that wasn't obtained.", "points": ["-3.18 | -4.38 | 2.596 | 4.652", "-2.33 | -3.21 | 1.398 | 2.996", "-1.52 | -2.10 | 0.599 | 1.742", "-0.73 | -1.01 | 0.140 | 0.833", "0.00 | 0.00 | 0.000 | 0.279", "0.25 | 0.34 | 0.016 | 0.158", "0.50 | 0.69 | 0.065 | 0.070", "0.75 | 1.03 | 0.146 | 0.018", "1.00 | 1.38 | 0.259 | 0.000", "1.71 | 2.35 | 0.750 | 0.141", "3.21 | 4.43 | (2.604) | 1.402", "4.00 | 5.52 | (3.891) | 2.602"]}, "host_crystal": {"primitive_cell_Å": ["3.1839 0.0000 0.0000", "-1.5920 2.7574 0.0000", "0.0000 0.0000 5.1846"], "supercell_matrix": [[3, -1, 1], [-2, -3, 2], [1, -2, -2]], "nearest_image_Å": 12.6, "means_over_directions_in_r²SCAN": {"optical_permittivity": 5.43, "static_permittivity": 9.95, "mean_longitudinal_optical_phonon_meV": 91}, "masses_of_one_band_and_valley_in_HSE06": {"electron": {"density_of_states": 0.2, "harmonic_mean": 0.2}, "hole": {"density_of_states": 1.4, "harmonic_mean": 0.51}}}, "notes_on_the_results": {"notes_with_values_in_HSE06_unless_they_name_another_method": ["In the search for starts this pair at -1 lay above its separated parts at every Fermi level, so there it isn't bound, and would last only while they can't move."]}, "run_times": ["HSE06 relaxation and search for lower electronic states in our DFT code, 3 runs (156 atoms): 27 to 30 s each on one H100.", "HSE06 in our DFT code: both charges' relaxations, the points of both curves, and the searches for lower electronic states (156 atoms): 226 s on one H100.", "HSE06 relaxation of the perfect supercell, and band edges in the primitive cell, in our DFT code (156 atoms): 19 s on one H200.", "HSE06 electron–phonon couplings with the band edges in our DFT code (156 atoms): 124 s on one H100.", "DD-r²SCAN in our DFT code: both charges' relaxations, the points of both curves, and the searches for lower electronic states (156 atoms): 244 s on one H100.", "DD-r²SCAN relaxation of the perfect supercell, and band edges in the primitive cell, in our DFT code (156 atoms): 17 s on one H200.", "HISS in our DFT code: both charges' relaxations, the points of both curves, and the searches for lower electronic states (156 atoms): 282 s on one H100.", "HISS relaxation of the perfect supercell, and band edges in the primitive cell, in our DFT code (156 atoms): 28 s on one H200.", "r²SCAN in our DFT code: both charges' relaxations, the points of both curves, and the searches for lower electronic states (156 atoms): 935 s on 32 vCPUs (AMD EPYC 9755).", "r²SCAN relaxation of the perfect supercell, and band edges in the primitive cell, in our DFT code (156 atoms): 12 s on one H200."]}